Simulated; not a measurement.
{"formula": "Nd2Ni2In", "space_group": "P4/mbm", "property": "surface energy and work function", "of": {"face": "(1 1 0)", "terminations": ["Nd, with 2 In at 0.76 Å beneath it as cut", "Ni, with Nd2Ni2 at 1.23 Å beneath it as cut"]}, "method": {"name": "r²SCAN on a slab", "program": "our DFT code", "known_error": "In our r²SCAN tests, work functions were 0.2 eV too low on average and up to 0.7 (37 faces of 16 crystals), and five elements' mean surface energies within 21% of measurement; compounds' are untested."}, "notes": ["The slab has no spin, so any moment that Ni would take up at the face is left out.", "The surface stress is rough: in our test on one face of a metal, it went from 0.8 to 1.9 N/m with the mesh and the thickness.", "The cut breaks 14.8 Nd–Ni (2.90 to 2.96 Å), 12.3 Nd–Nd (3.79 to 3.91 Å), 9.9 Nd–In (3.36 Å) and 9.9 Ni–In (3.01 Å) bonds per nm², for the two new faces together.", "The slab's two sides differ, so its energy and stress are their means, and any pair of numbers is in the order of the terminations.", "The slab is bare and stoichiometric. A learned potential (PET-OMat) chose its cut and starting positions, from which r²SCAN relaxed it, with its middle held. A reconstruction may have been missed, and no other thickness was tried.", "The remaining notes are on the crystal's structure and ground state.", "A real form can lie above another if it is made at high pressure or temperature. DFT can also misrank two forms, as r²SCAN puts rutile above anatase, and hcp Co above bcc.", "Nd is calculated as trivalent, with its 4f electrons held in the core, so their moment and levels are left out. Its PAW file is pslibrary's, regenerated with an added f projector that was set by agreement with VASP."], "structure": {"cell": {"a": 7.509, "c": 3.814}, "sites": [["Nd", "4g", 0.1784, 0.6784, 0], ["Ni", "4h", 0.3844, 0.8844, 0.5], ["In", "2b", 0, 0, 0.5]], "relaxed_in": "r²SCAN", "starting_structure": "a calculated one from the Materials Project", "slab": {"atoms": 30, "thickness_A": 15.9, "surface_cell": {"a": 3.81, "b": 10.62, "gamma": 90.0}}}, "values": {"mean_surface_energy_J_per_m2": 1.18, "work_function_eV": [3.18, 3.81], "mean_tensile_surface_stress_averaged_over_directions_N_per_m": 0.9, "outer_atoms_move_out_from_slab_middle_A": [{"Nd": -0.09}, {"Ni": -0.23}]}, "ground_state": {"method": "r²SCAN", "program": "our DFT code", "energy_above_hull_meV_per_atom": 25, "magnetic_order_without_4f_moments": "none"}, "notes_on_the_results": {"notes": ["Another cut of this face gives 1.23 J/m², as the mean of its two sides.", "Another cut of this face gives 1.26 J/m².", "The remaining notes are on the crystal's structure and ground state.", "The crystal lies 25 meV per atom above another structure of this formula, one built by analogy with a form of Sm₂Ni₂In, in space group Cmmm."]}, "run_times": {"this_property": ["The learned potential PET-OMat, first guess at the structure, which DFT may not use (10 atoms): 7 s on 4 vCPUs (Intel Xeon).", "The learned potential PET-OMat, screening and relaxations of candidate slabs, 3 runs (at most 112 atoms): from 55 s (1 face) to 3.7 min (11 faces) on 16 vCPUs (AMD EPYC), summing to 5.8 min.", "Our DFT code, r²SCAN relaxation in a fixed cell, 6 runs (cell with vacuum): from 54 s (20 atoms, 50 k-points, 6 steps) to 4.4 min (60 atoms, 20 k-points, 5 steps) on 16 vCPUs (Intel Xeon), summing to 11 min.", "Our DFT code, r²SCAN single point, 9 runs: from 22 s (10 atoms, 1,080 k-points) to 8.8 min (60 atoms, 45 k-points, cell with vacuum) on 16 vCPUs (Intel Xeon), summing to 22 min.", "Our DFT code, r²SCAN single point, 2 runs (10 atoms): 63 s (1,200 k-points) and 3.0 min (1,170 k-points) on 4 vCPUs.", "Together these used 11 vCPU-hours.", "These runs were for 6 cuts of its faces together."]}}